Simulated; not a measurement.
{"material": "amorphous SiO₂/largely crystalline HfO₂ with an oxide layer of Ce", "family": "dipole layers between amorphous silica and largely crystalline hafnia", "design": {"dopant": "Ce", "codopant": null, "share": 50}, "added_cations_1e14_per_cm2": {"Ce": 7.26}, "method": "Learned potentials made this structure. NEP89 quenched the two films, and PET-MAD relaxed them, and then, with every mass set to 25 u, melted the middle of the stack at 5000 K, held it at 3200 K for 4.5 ps, cooled it to 1400 K in 9 ps and then to 100 K, and relaxed it. r²SCAN at 500 eV (PAW, Γ point, dipole correction) then relaxed it for up to 12 steps, towards 0.12 eV/Å. Atoms tagged 0 stayed where the potentials put them, and those tagged 2 moved as one body. The undoped stacks' and crystalline oxides' values were calculated beforehand in the DFT code, with the same PAW files. A threshold shift is the vacuum step of a blank, which is the same stack with a layer of HfO₂, less this stack's.", "check_against_measurements": "This method missed its check: for six elements, differences between mean shifts were 0.32 V off, where 0.25 was allowed and predicting no change gives 0.44. That supports a large change's direction, and not its size. The other quantities are unchecked. No measured shift was compared for Ce.", "limits": "There is no silicon channel, gate metal or fixed charge, and the layer was put at the interface by hand. The potentials have no explicit long-range electrostatics. PET-MAD's energies favour large dipoles more than r²SCAN's do, so it probably exaggerates differences between layers. The slab's free faces can set its gap. The melt's height is fixed by an assumed volume for each oxide, which the added thickness mostly repeats.", "note": "This is one small glass. Its step scatters from glass to glass by 0.6 to 1.2 V, depending on the layer, so only the mean of many is a prediction. A state's shares are as the DFT code divides it among the atoms, and another division would give other shares.", "zero_of_the_shifts": "The blank only adds HfO₂ to HfO₂, which should shift nothing, yet its vacuum step lies 0.26 ± 0.05 V from that of the stack with no layer, for an unknown cause. So the zero of these shifts is unsure by about that much, and those from the blank were mostly more negative than the measured ones.", "threshold_shift_of_all_cells_V": {"mean": -0.481, "standard_error": 0.057, "cells": 124, "mean_from_the_stack_with_no_layer": -0.22}, "r2SCAN": {"vacuum_step_hafnia_less_silica_eV": -1.129, "slab_gap_eV": 1.421, "highest_filled_state_shares": {"O": 0.95, "Si": 0.0, "Hf": 0.05, "Ce": 0.0}, "lowest_empty_state_shares": {"O": 0.03, "Si": 0.0, "Hf": 0.0, "Ce": 0.97}, "threshold_shift_V": 0.163, "largest_force_left_eV_per_angstrom": 0.063, "dopants": {"Ce": {"effective_coordination_number": 4.96, "oxygen_bond_angstrom": 2.233, "share_of_its_oxygens_on_Si": 0.48, "share_of_its_oxygens_on_Hf": 0.48}}, "Si_O_Si_bridges": 41, "oxygens_on_one_Si": 15, "O_O_bonds": 0}, "HSE06_on_that_structure": {"vacuum_step_hafnia_less_silica_eV": -1.24, "slab_gap_eV": 2.922}, "structure_from_the_learned_potentials": {"cell_angstrom": [10.5, 10.5, 30.0], "elements": "O Si Si Si O O O Si O O O O O O O Si O O Si Si O O Si O O Si O O Si O Si O Si O Si O O O Si O O O O O Si Si O O O Si O O O O Si O O Si O O O O O Si O Si O Si Si Si O O O O Hf O O O Hf Hf O Hf O Hf Hf O O Hf O O O O Hf O O O O Hf Hf O O O Hf O O Hf O O O O Hf O Hf Hf O O Hf Hf Hf O O O O O O O O O Hf O O Hf Hf Hf Hf O O O O Hf O O O O O O O O O O O Ce O Ce Ce O Ce Ce O O O O O O O Ce Ce Ce", "tags": "000101011001010100111011011100010111100000010000100101010111101011000101121212111112222212121112122222221121222112121211212212111121221211222111111111111111111111111111", "positions_angstrom": [[7.743, 0.365, 5.789], [9.655, 6.299, 8.408], [7.18, 1.645, 6.664], [8.578, 6.591, 11.356], [1.966, 5.513, 5.991], [2.446, 3.324, 9.908], [10.245, 7.582, 7.623], [1.524, 9.633, 10.39], [5.53, 1.717, 14.346], [6.762, 8.245, 5.595], [7.498, 1.3, 8.242], [10.389, 9.43, 10.276], [8.402, 5.485, 7.757], [9.379, 0.006, 12.395], [0.429, 5.288, 8.329], [4.899, 0.29, 13.988], [3.124, 0.401, 7.015], [3.268, 7.054, 7.753], [2.182, 7.687, 12.708], [4.071, 4.582, 13.665], [7.161, 5.832, 11.15], [9.973, 4.476, 6.038], [5.583, 6.191, 11.299], [5.471, 7.761, 11.58], [5.882, 6.712, 7.582], [9.243, 5.564, 14.19], [8.478, 8.158, 11.697], [7.668, 10.137, 10.246], [1.796, 0.036, 7.885], [5.55, 1.588, 6.465], [4.544, 6.226, 8.34], [2.237, 8.633, 11.395], [3.195, 3.532, 8.432], [9.386, 6.527, 9.962], [3.005, 0.931, 15.859], [5.56, 9.69, 14.966], [9.123, 6.811, 15.245], [1.057, 1.199, 8.78], [6.973, 10.341, 8.791], [4.412, 6.795, 5.455], [4.245, 4.676, 7.958], [9.366, 8.758, 5.603], [4.045, 2.17, 8.541], [5.011, 4.555, 15.015], [7.913, 9.271, 6.184], [8.308, 4.665, 6.36], [7.144, 5.593, 5.556], [2.264, 9.379, 8.931], [4.914, 5.291, 12.458], [2.872, 6.86, 6.176], [5.365, 10.351, 8.433], [4.757, 6.092, 9.914], [7.734, 9.245, 7.832], [1.841, 0.64, 11.038], [6.051, 6.814, 5.97], [0.371, 2.789, 11.133], [7.751, 3.126, 6.334], [8.967, 9.599, 11.123], [1.113, 8.377, 13.73], [3.632, 7.819, 13.478], [1.782, 6.226, 12.121], [1.903, 3.441, 7.42], [9.422, 5.864, 12.564], [0.908, 4.65, 6.897], [2.749, 5.351, 14.326], [5.16, 8.312, 13.065], [0.64, 10.018, 6.914], [0.274, 8.526, 6.423], [4.538, 0.976, 7.583], [1.418, 2.017, 10.186], [1.712, 7.989, 5.785], [3.223, 3.411, 12.911], [7.828, 4.829, 14.412], [2.1, 5.911, 22.724], [9.797, 2.442, 20.337], [10.074, 2.416, 22.517], [0.636, 5.919, 19.053], [2.101, 9.412, 22.726], [4.522, 2.451, 20.41], [4.545, 5.938, 20.407], [1.763, 4.51, 17.048], [9.74, 5.916, 20.436], [4.06, 0.324, 16.926], [3.567, 9.41, 24.124], [6.231, 0.668, 23.022], [7.347, 2.419, 22.725], [4.819, 5.917, 22.54], [6.231, 7.666, 23.022], [6.807, 4.177, 17.026], [4.862, 0.664, 24.497], [3.107, 9.261, 18.882], [7.677, 4.168, 24.541], [9.766, 9.449, 20.419], [5.959, 4.154, 20.835], [0.71, 4.086, 20.858], [7.344, 9.417, 22.727], [8.412, 5.968, 18.797], [3.567, 2.41, 24.124], [8.824, 2.416, 24.105], [10.116, 7.666, 24.471], [7.676, 0.669, 24.54], [10.072, 5.915, 22.517], [3.566, 5.911, 24.122], [4.819, 9.416, 22.541], [0.686, 7.731, 20.89], [5.6, 9.335, 16.864], [2.419, 7.66, 24.54], [8.693, 0.696, 20.628], [2.419, 4.161, 24.54], [4.862, 7.662, 24.497], [0.987, 0.661, 23.005], [1.423, 7.583, 17.03], [1.871, 7.631, 19.209], [0.987, 4.161, 23.002], [8.387, 9.432, 18.834], [2.418, 0.66, 24.545], [7.187, 4.216, 19.108], [8.824, 5.915, 24.104], [1.928, 4.233, 19.169], [3.418, 4.235, 20.627], [10.117, 4.162, 24.473], [0.474, 9.256, 18.78], [10.114, 0.666, 24.472], [4.862, 4.164, 24.498], [5.911, 5.974, 18.941], [4.82, 2.418, 22.541], [5.971, 0.7, 20.824], [8.657, 7.68, 20.671], [4.478, 9.376, 20.468], [5.942, 7.677, 20.896], [2.102, 2.41, 22.726], [7.207, 7.629, 19.218], [0.986, 7.662, 23.002], [8.823, 9.415, 24.105], [7.21, 0.732, 19.144], [7.346, 5.916, 22.725], [3.388, 7.612, 20.701], [8.334, 2.435, 18.837], [7.677, 7.665, 24.539], [6.231, 4.166, 23.023], [10.072, 9.416, 22.517], [3.465, 0.664, 20.586], [0.693, 0.677, 20.758], [3.165, 5.987, 18.715], [8.674, 4.178, 20.602], [6.721, 0.616, 17.118], [3.222, 2.531, 15.876], [4.693, 7.46, 16.507], [5.818, 9.339, 18.947], [6.179, 7.421, 14.004], [5.1, 9.931, 12.637], [1.992, 0.641, 18.884], [1.488, 0.712, 16.404], [6.663, 6.137, 15.631], [1.276, 4.205, 12.549], [0.034, 4.639, 14.517], [0.826, 3.022, 16.032], [9.695, 8.355, 16.79], [0.549, 2.598, 18.661], [3.248, 0.304, 14.36], [0.742, 2.116, 14.128], [5.803, 2.479, 18.835], [7.247, 7.968, 17.046], [3.126, 2.528, 18.845], [9.743, 9.829, 15.495], [2.934, 6.343, 16.25], [0.482, 10.46, 13.808], [5.602, 2.527, 16.386]]}, "structure_after_r2SCAN": {"cell_angstrom": [10.5, 10.5, 30.0], "elements": "O Si Si Si O O O Si O O O O O O O Si O O Si Si O O Si O O Si O O Si O Si O Si O Si O O O Si O O O O O Si Si O O O Si O O O O Si O O Si O O O O O Si O Si O Si Si Si O O O O Hf O O O Hf Hf O Hf O Hf Hf O O Hf O O O O Hf O O O O Hf Hf O O O Hf O O Hf O O O O Hf O Hf Hf O O Hf Hf Hf O O O O O O O O O Hf O O Hf Hf Hf Hf O O O O Hf O O O O O O O O O O O Ce O Ce Ce O Ce Ce O O O O O O O Ce Ce Ce", "tags": "000101011001010100111011011100010111100000010000100101010111101011000101121212111112222212121112122222221121222112121211212212111121221211222111111111111111111111111111", "positions_angstrom": [[7.743, 0.365, 5.789], [9.655, 6.299, 8.408], [7.18, 1.645, 6.664], [8.491, 6.676, 11.335], [1.966, 5.513, 5.991], [2.435, 3.336, 9.9], [10.245, 7.582, 7.623], [1.512, 9.678, 10.378], [5.214, 1.791, 14.272], [6.762, 8.245, 5.595], [7.498, 1.3, 8.242], [10.373, 9.49, 10.28], [8.402, 5.485, 7.757], [9.282, 0.161, 12.316], [0.429, 5.288, 8.329], [4.488, 0.454, 13.804], [3.124, 0.401, 7.015], [3.268, 7.054, 7.753], [1.991, 7.795, 12.723], [3.897, 4.672, 13.615], [7.026, 6.024, 11.175], [9.973, 4.476, 6.038], [5.445, 6.366, 11.346], [5.273, 7.904, 11.721], [5.882, 6.712, 7.582], [9.069, 5.723, 14.19], [8.492, 8.234, 11.718], [7.63, 10.144, 10.245], [1.796, 0.036, 7.885], [5.55, 1.588, 6.465], [4.544, 6.226, 8.34], [2.191, 8.672, 11.393], [3.195, 3.532, 8.432], [9.321, 6.538, 9.956], [2.717, 1.146, 15.784], [5.085, 9.682, 14.694], [8.926, 7.021, 15.177], [1.057, 1.199, 8.78], [6.973, 10.341, 8.791], [4.412, 6.795, 5.455], [4.245, 4.676, 7.958], [9.366, 8.758, 5.603], [4.045, 2.17, 8.541], [4.868, 4.586, 14.934], [7.913, 9.271, 6.184], [8.308, 4.665, 6.36], [7.144, 5.593, 5.556], [2.264, 9.379, 8.931], [4.747, 5.395, 12.433], [2.872, 6.86, 6.176], [5.365, 10.351, 8.433], [4.696, 6.224, 9.921], [7.734, 9.245, 7.832], [1.832, 0.682, 11.038], [6.051, 6.814, 5.97], [0.313, 2.809, 11.08], [7.751, 3.126, 6.334], [8.945, 9.661, 11.095], [0.898, 8.541, 13.682], [3.395, 7.912, 13.581], [1.568, 6.332, 12.167], [1.903, 3.441, 7.42], [9.273, 5.907, 12.556], [0.908, 4.65, 6.897], [2.601, 5.434, 14.316], [4.918, 8.528, 13.2], [0.64, 10.018, 6.914], [0.274, 8.526, 6.423], [4.538, 0.976, 7.583], [1.403, 2.045, 10.171], [1.712, 7.989, 5.785], [3.047, 3.5, 12.869], [7.702, 4.933, 14.466], [1.714, 6.193, 22.614], [9.429, 2.719, 20.234], [9.688, 2.698, 22.407], [0.281, 6.216, 18.924], [1.715, 9.693, 22.617], [4.152, 2.725, 20.296], [4.184, 6.223, 20.298], [1.505, 4.794, 16.964], [9.392, 6.188, 20.325], [3.856, 0.524, 16.733], [3.181, 9.692, 24.014], [5.845, 0.949, 22.912], [6.96, 2.7, 22.615], [4.433, 6.198, 22.43], [5.845, 7.947, 22.912], [6.525, 4.378, 16.97], [4.476, 0.946, 24.387], [2.743, 9.556, 18.779], [7.291, 4.449, 24.431], [9.391, 9.712, 20.323], [5.582, 4.41, 20.716], [0.333, 4.374, 20.736], [6.958, 9.698, 22.617], [8.06, 6.234, 18.682], [3.181, 2.692, 24.014], [8.438, 2.697, 23.995], [9.73, 7.947, 24.362], [7.29, 0.95, 24.43], [9.686, 6.196, 22.407], [3.18, 6.192, 24.012], [4.432, 9.698, 22.431], [0.316, 8.009, 20.778], [5.37, 9.531, 16.697], [2.033, 7.942, 24.43], [8.311, 0.966, 20.529], [2.033, 4.442, 24.43], [4.476, 7.944, 24.387], [0.601, 0.942, 22.895], [1.097, 7.876, 16.919], [1.533, 7.916, 19.122], [0.601, 4.442, 22.892], [8.019, 9.692, 18.748], [2.032, 0.942, 24.435], [6.835, 4.472, 19.038], [8.438, 6.196, 23.994], [1.586, 4.528, 19.079], [3.053, 4.522, 20.531], [9.731, 4.444, 24.363], [0.101, 9.512, 18.676], [9.728, 0.947, 24.363], [4.476, 4.446, 24.388], [5.567, 6.228, 18.83], [4.434, 2.699, 22.431], [5.595, 0.931, 20.697], [8.285, 7.941, 20.569], [4.124, 9.658, 20.345], [5.571, 7.97, 20.769], [1.716, 2.691, 22.616], [6.851, 7.888, 19.126], [0.6, 7.943, 22.892], [8.437, 9.696, 23.995], [6.86, 0.984, 19.047], [6.96, 6.198, 22.615], [3.022, 7.9, 20.608], [7.977, 2.687, 18.743], [7.291, 7.947, 24.429], [5.845, 4.448, 22.913], [9.686, 9.697, 22.407], [3.093, 0.944, 20.488], [0.308, 0.96, 20.645], [2.819, 6.283, 18.63], [8.306, 4.452, 20.502], [6.468, 0.818, 16.944], [2.904, 2.746, 15.817], [4.412, 7.678, 16.469], [5.439, 9.577, 18.766], [5.976, 7.518, 14.054], [4.669, 10.094, 12.468], [1.61, 0.917, 18.821], [1.22, 0.891, 16.35], [6.445, 6.261, 15.638], [1.074, 4.283, 12.524], [-0.106, 4.862, 14.559], [0.587, 3.25, 16.019], [9.397, 8.612, 16.703], [0.189, 2.891, 18.535], [2.866, 0.537, 14.258], [0.486, 2.324, 14.086], [5.449, 2.686, 18.712], [6.99, 8.224, 16.917], [2.763, 2.81, 18.746], [9.48, 10.094, 15.408], [2.609, 6.656, 16.109], [0.31, 10.664, 13.757], [5.35, 2.7, 16.278]]}, "run_times": ["melt and quench of 2 cells with the learned potential PET-MAD, 64 runs (168 atoms): 2,114 to 5,692 s each on 4 vCPUs (AMD EPYC, Intel Xeon).", "r²SCAN relaxation, 128 runs (168 atoms): 595 to 18,327 s each on 16 vCPUs (AMD EPYC, Intel Xeon).", "HSE06 single point, 4 runs (168 atoms): 548 to 1,435 s each on 16 vCPUs (AMD EPYC, Intel Xeon)."]}